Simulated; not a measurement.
{"formula": "Ca2MnIr2", "space_group": "Immm", "property": "electric field gradients and quadrupole couplings", "method": {"name": "r²SCAN", "program": "dft", "known_error": "These runs use the DFT code's usual PAW data, as the ground state did."}, "notes": ["The gradients are for atoms at rest. Vzz is the tensor's principal value of largest size. A coupling is the size of eQVzz/h, for the isotope's tabulated quadrupole moment Q (Stone, IAEA, INDC(NDS)-0833, 2021).", "Spin–orbit coupling is left out, which can move the gradients at and beside Ir. In our tests it moved some heavy elements' by next to nothing, and Bi's in Bi₂Se₃ by over half.", "The gradients are those of the magnetic state, whose order, uneven filling of the orbitals or slight distortion can give a site a gradient or an asymmetry that the structure's symmetry forbids. Where it makes a site's atoms differ, the largest is given. An NQR line leaves out the hyperfine field of that order, which would split it.", "The remaining notes are on the crystal's structure and ground state.", "r²SCAN can give a metal moments that are too large, or that the real one lacks, and can choose the wrong order."], "caution": "Some of these results are doubtful; see the notes after them.", "structure": {"cell": {"a": 4.237, "b": 5.432, "c": 8.996}, "sites": [["Ca", "4i", 0, 0, 0.3006], ["Mn", "2b", 0, 0.5, 0.5], ["Ir", "4g", 0, 0.2648, 0]], "relaxed_in": "r²SCAN", "starting_structure": "a calculated one from the Alexandria database"}, "values": {"sites": {"Ca": {"Vzz_1e21_V_per_m2": -3.44, "asymmetry": 0.73, "isotope": "43Ca", "quadrupole_coupling_size_MHz": 3.39, "highest_NQR_line_MHz": 0.685}, "Mn": {"Vzz_1e21_V_per_m2": 9.82, "asymmetry": 0.64, "isotope": "55Mn", "quadrupole_coupling_size_MHz": 78.3, "highest_NQR_line_MHz": 22.0}, "Ir": {"Vzz_1e21_V_per_m2": -21.9, "asymmetry": 0.87, "Vzz_axis": "along b (towards a neighbouring Ir)", "isotope": "191Ir", "quadrupole_coupling_size_MHz": 432, "highest_NQR_line_MHz": 241}}}, "ground_state": {"method": "r²SCAN", "program": "dft", "energy_above_hull_meV_per_atom": 0, "magnetic_order": "ferrimagnetic"}, "notes_on_the_results": {"notes": ["By Löwdin's projections in the DFT code, Ir's d orbitals hold 8.22 electrons, and dxy + dx²−y² − (dxz + dyz)/2 − dz² is +0.26, with z along the axis of Vzz. These counts move charge from anions to cations, so they compare only between sites with like neighbours, and to about 0.03 electron. A positive imbalance makes Vzz more positive, but uneven p orbitals, which aren't counted, often outweigh it.", "The gradient at Ir is less sure than the known error says.", "At Ca and Mn, a coarser mesh of k-points may change the gradient by up to a quarter, or by 0.04 × 10²¹ V/m² where it is small.", "Where the asymmetry is near 1, Vzz's sign and axis say little."]}, "run_times": {"this_property": ["r²SCAN single point with electric field gradients (10 atoms, 2,000 k-points, spin-polarised): 5.3 min on 16 vCPUs (Intel Xeon).", "r²SCAN single point with electric field gradients on a coarser k-mesh as a check (10 atoms, 864 k-points, spin-polarised): 1.7 min on 16 vCPUs (Intel Xeon).", "r²SCAN single point (10 atoms, 432 k-points, spin-polarised): 52 s on 16 vCPUs (AMD EPYC).", "Together these used 2.1 vCPU-hours."]}}